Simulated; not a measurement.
{"formula": "Ba2CaBi2", "space_group": "Ibam", "property": "band gap under pressure", "method": {"name": "r²SCAN+rVV10, from cells of slightly less and more volume with the shape and atoms relaxed, at 0 K", "program": "dft", "known_error": "In our tests of r²SCAN on nine mostly stiff crystals without moments, the gap's dE/d ln V was on average 1.0 eV from the measured one and its dE/dP 7 meV per GPa, though a soft crystal's error per GPa can be many times that."}, "notes": ["The remaining notes are on the crystal's structure and ground state.", "The ground state's two gaps alone don't show whether spin–orbit coupling has inverted the bands.", "Without spin–orbit coupling, the gap in r²SCAN+rVV10 of a compound of Pb, Bi or Po can be far wider than the real one, as it is in PbTe and Bi₂Te₃.", "With spin–orbit coupling a gap in r²SCAN+rVV10 is usually too narrow, unless the bands are inverted, so it needn't be nearer the real one than the gap without."], "caution": "Some of these results are doubtful; see the notes after them.", "structure": {"cell": {"a": 8.389, "b": 14.121, "c": 7.315}, "sites": [["Ba", "8j", 0.1563, 0.3559, 0], ["Ca", "4a", 0, 0, 0.25], ["Bi", "8j", 0.2393, 0.1128, 0]], "relaxed_in": "r²SCAN+rVV10", "starting_structure": "a calculated one from the Alexandria database"}, "values": {"gap_slope_with_pressure_meV_per_GPa": -66.1, "gap_slope_with_log_volume_eV": 1.78, "least_direct_gap_slope_with_log_volume_eV": 1.78, "hydrostatic_bulk_modulus_GPa": 26.9}, "ground_state": {"method": "r²SCAN+rVV10", "program": "dft", "energy_above_hull_meV_per_atom": 28, "band_gap_eV": 0.87, "band_gap_with_spin_orbit_eV": 0.59, "magnetic_order": "none"}, "notes_on_the_results": {"notes": ["With 2% less and more volume (steps of 0.02 in ln V), and the shape and atoms relaxed, the pressure changes by +0.56 and −0.52 GPa, which is a bulk modulus of 26.9 GPa. Each 1% of volume changes a by 0.53%, b by 0.16% and c by 0.31%.", "The r²SCAN+rVV10 gap changes by −36 meV when squeezed and by +35 meV when stretched, so dE/d ln V is 1.78 eV and dE/dP is −66.1 meV per GPa.", "The gap stays direct, so the least direct gap has nearly the same slope.", "Spin–orbit coupling may invert the bands, and these values, which leave it out, could then be far off.", "The remaining notes are on the crystal's structure and ground state.", "Another structure of this formula, one from Alexandria in space group Cmc2_1, lies 26 meV per atom below the crystal."]}, "run_times": {"this_property": ["r²SCAN+rVV10 relaxation in a fixed cell, 8 runs (10 atoms, 5×5×5 k-mesh): from 11 s (1 step) to 28 s (4 steps) on 16 vCPUs (Intel Xeon), summing to 2.6 min.", "r²SCAN+rVV10 single point with band energies, 2 runs (10 atoms, 72 k-points, bands at 26 k-points): 7 to 9 s each on 16 vCPUs.", "r²SCAN+rVV10 single point with band energies (10 atoms, 3×3×3 k-mesh, bands at 25 k-points): 15 s on 4 vCPUs (Intel Xeon).", "Together these used 48 vCPU-minutes."]}}